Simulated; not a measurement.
{"formula": "MgBeS2", "space_group": "Cm", "property": "dielectric response", "method": {"name": "r²SCAN perturbation theory, at 0 K", "program": "dft", "known_error": "In our tests against measurements, in r²SCAN, electronic permittivities of main-group and closed-shell compounds were typically 4% too high (65 crystals), and static ones under 20 were 4% off (85, mostly measured at room temperature)."}, "notes": ["The indices and the reflectance, at normal incidence, hold well below the gap and above the vibrations, and the polarisability is by Clausius and Mossotti's relation. A single permittivity is a mean over directions, and the single index and the reflectance follow from the mean electronic permittivity. The principal indices are listed lowest first, and the birefringence is their spread.", "Tensors have x along a and y in the plane of a and b, and a Born tensor is that of the atom at its site's listed position, with a row for each direction of the field. An element's sites are numbered in the structure's order.", "The listed frequencies are harmonic, at Γ and transverse, with each degenerate set given once. Stability away from Γ wasn't calculated.", "The static permittivity is for a cell that keeps its shape, so it leaves out any part from a piezoelectric strain.", "The remaining notes are on the crystal's structure and ground state.", "The gap in r²SCAN is typically 20 to 30% too narrow, by our tests."], "caution": "Some of these results are doubtful; see the notes after them.", "values": {"static_permittivity": 7.29, "electronic_permittivity": 4.35, "ionic_permittivity": 2.93, "refractive_index": 2.09, "principal_refractive_indices": [2.081, 2.087, 2.092], "birefringence": 0.011, "reflectance_below_the_gap": 0.124, "electronic_polarisability_Å3_per_formula_unit": 9.18, "static_permittivity_tensor": [[7.06, 0, -0.14], [0, 7.89, 0], [-0.14, 0, 6.9]], "electronic_permittivity_tensor": [[4.34, 0, -0.01], [0, 4.38, 0], [-0.01, 0, 4.35]], "born_charges_e": [{"site": "Mg1", "mean": 1.93, "tensor": [[1.89, 0, 0], [0, 1.8, 0], [0.09, 0, 2.11]]}, {"site": "Mg2", "mean": 1.95, "tensor": [[1.95, 0, 0.1], [0, 1.78, 0], [0.03, 0, 2.11]]}, {"site": "Be1", "mean": 1.78, "tensor": [[1.8, 0, -0.02], [0, 1.9, 0], [-0.12, 0, 1.64]]}, {"site": "Be2", "mean": 1.77, "tensor": [[1.79, 0, -0.13], [0, 1.96, 0], [-0.07, 0, 1.55]]}, {"site": "S1", "mean": -1.89, "tensor": [[-1.6, 0, -0.04], [0, -2.22, 0], [-0.1, 0, -1.85]]}, {"site": "S2", "mean": -1.88, "tensor": [[-1.8, 0, 0.09], [0, -1.66, 0], [0.12, 0, -2.19]]}, {"site": "S3", "mean": -1.83, "tensor": [[-2.16, 0, 0.11], [0, -1.54, 0], [0.17, 0, -1.8]]}, {"site": "S4", "mean": -1.82, "tensor": [[-1.87, 0, -0.11], [0, -2.03, 0], [-0.12, 0, -1.56]]}], "infrared_active_frequencies_cm-1": [94, 117, 151, 180, 192, 207, 290, 299, 328, 349, 352, 356, 362, 381, 382, 404, 422, 488, 524, 541, 550], "permittivity_that_each_adds": [0.0, 0.0, 0.15, 0.01, 0.01, 0.08, 0.11, 0.03, 0.08, 0.13, 0.06, 0.15, 0.08, 0.03, 0.43, 0.07, 0.76, 0.38, 0.21, 0.09, 0.08], "other_optical_frequencies_cm-1": [], "highest_polar_longitudinal_frequency_cm-1": 601}, "structure": {"cell": {"a": 12.232, "b": 3.672, "c": 6.567, "beta": 99.01}, "sites": [["Mg", "2a", 0, 0, 0], ["Mg", "2a", 0.2405, 0, 0.7218], ["Be", "2a", 0.4886, 0, 0.478], ["Be", "2a", 0.7478, 0, 0.2447], ["S", "2a", 0.2009, 0, 0.0758], ["S", "2a", 0.4408, 0, 0.772], ["S", "2a", 0.6644, 0, 0.5063], ["S", "2a", 0.9237, 0, 0.3229]], "relaxed_in": "r²SCAN", "starting_structure": "a calculated one from the Alexandria database"}, "ground_state": {"method": "r²SCAN", "program": "dft", "energy_above_hull_meV_per_atom": 82, "magnetic_order": "none"}, "notes_on_the_results": {"notes": ["The k-mesh may be coarse for the vibrations. It wasn't refined further, since a small error in their forces would change the static permittivity by under 4%.", "Of the 2.93 that the ions add to the mean permittivity, 0.76 comes from the vibration at 422 cm⁻¹ (kinetic energy 80% Be and 19% S), 0.43 from that at 382 cm⁻¹ (55% Mg and 44% S) and 0.38 from that at 488 cm⁻¹ (81% Be and 19% S). The lowest vibration that adds 0.1 or more is at 151 cm⁻¹ (65% S and 26% Mg), and adds 0.15. The polar vibrations' mean frequency, weighted by what each adds and taken over inverse squares, is 340 cm⁻¹.", "The lowest optical vibration's kinetic energy is 55% S and 43% Mg, and the highest one's 91% Be."]}, "run_times": {"this_property": ["r²SCAN DFPT Γ-point phonons, permittivity and Born charges with their ground state (8 atoms, 72 k-points, further k-points of its own for the field's response): 17 s on 16 vCPUs (AMD EPYC)."]}}